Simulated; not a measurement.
{"formula": "KHgRhF6", "space_group": "Imma", "property": "orbital make-up of the electronic states", "method": {"name": "r²SCAN, with Löwdin's projections of the states", "program": "our DFT code", "known_error": "In our tests on 61 crystals, our DFT code and VASP agreed within 0.05 eV on a centre and 1 point on a share nine times in ten, but another choice of orbitals often changes a share by 10 to 60% of itself, and typically moves a centre by 0.1 eV, or by 0.3 for an early metal's d and 0.7 for a metal's p."}, "notes": ["Our DFT code projects the states on free atoms' orbitals, made orthogonal by Löwdin's method, and our own script averages over energy, so counts and shares are approximate.", "A shell's centre is the mean energy of the middle 80% of its filled states, over all its element's atoms, and its marks are the means around their 10% and 90% points. Its count includes its share of the bonds, so a formally empty shell has one too.", "What a shell has below the lowest energy that is counted, as in the 2s bands of N, O and F, is left out, so its count can be short.", "Energies are from the valence-band top, and states are counted down to −12 eV, or −17 for K 3p and Hg 5d. A shell may have gaps between its marks, so its centre is a mean and needn't be a level. Weight in a distant band can pull a mark far out, and the centre too.", "The shares of the highest filled and the lowest empty state are means over any states that are degenerate with them. Those within 0.3 eV can differ, since a flatter band nearby can outweigh that state.", "The rest of the states lies in shells that aren't named, such as most elements' outer s, or in no orbital, as between the atoms. Most metals' empty p shells aren't projected on, so their neighbours' counts and shares take in part of that weight.", "These states are calculated without spin–orbit coupling, which would split Hg 5d.", "The remaining notes are on the crystal's structure and ground state.", "In our tests on compounds of Rh, Ir, Pd, Pt or Au with oxygen or a halogen, the gap in r²SCAN was typically 30 to 50% narrower than HSE06's, which may itself be too wide."], "values": {"filled_shells": {"K 3p": {"electrons_per_atom": 6.0, "centre_eV": -12.49, "lower_mark_eV": -12.5, "upper_mark_eV": -12.5}, "Hg 5d": {"electrons_per_atom": 9.9, "centre_eV": -5.38, "lower_mark_eV": -6.7, "upper_mark_eV": -2.6}, "Rh 4d": {"electrons_per_atom": 7.0, "centre_eV": -1.99, "lower_mark_eV": -6.4, "upper_mark_eV": -0.1}, "F 2p": {"electrons_per_atom": 5.6, "centre_eV": -4.27, "lower_mark_eV": -6.4, "upper_mark_eV": -2.3}}, "shares_within_0.3_eV_of_the_valence_band_top_percent": {"Rh 4d": 72, "F 2p": 26, "the rest": 2}, "shares_within_0.3_eV_of_the_conduction_band_bottom_percent": {"Rh 4d": 71, "F 2p": 17, "the rest": 12}, "shares_of_the_highest_filled_state_percent": {"Rh 4d": 72, "F 2p": 26, "the rest": 2}, "shares_of_the_lowest_empty_state_percent": {"Rh 4d": 64, "F 2p": 15, "the rest": 21}}, "structure": {"cell": {"a": 7.23, "b": 7.751, "c": 10.702}, "sites": [["K", "4e", 0, 0.25, 0.6295], ["Hg", "4c", 0.25, 0.25, 0.25], ["Rh", "4a", 0, 0, 0], ["F", "4e", 0, 0.25, 0.3706], ["F", "4e", 0, 0.25, 0.9634], ["F", "16j", 0.1949, 0.0034, 0.1289]], "relaxed_in": "r²SCAN", "starting_structure": "a calculated one from the Alexandria database"}, "ground_state": {"method": "r²SCAN", "program": "our DFT code", "energy_above_hull_meV_per_atom": 58, "magnetic_order": "none"}, "notes_on_the_results": {"notes": ["The highest energy at which K 3p holds most of the states is −12.46 eV, and the next band begins 4.45 eV above that."]}, "run_times": {"this_property": ["Our DFT code, r²SCAN single point with density of states (18 atoms, 5×5×5 k-mesh, 11×11×11 k-mesh for the density of states): 59 s on 16 vCPUs (Intel Xeon)."]}}